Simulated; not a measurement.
{"series": "dissociative adsorption, as the crystal changes (reaction: AsH₃(g) → AsH₂* + H*; face: (111)B-2×2; cover of the other sites: none; at two atoms of one trimer (bare As and bare As))", "what_changes": "the crystal", "about": "These values are gathered from the members' own records, and the series may have further members that aren't given here. A pair of members is compared in the methods that have both. The methods disagree on it if two put it in opposite orders, each by more than any stated margin, and it's otherwise too close to tell if one is within that margin. Signs are counted likewise. A percentage is null where the mean size is within the margin. Agreement between methods doesn't show that they're right.", "quantities": [{"quantity": "the barrier from the lowest earlier minimum on the surface to the saddle, in eV", "methods_and_checks": ["Plane-wave PAW DFT on slabs in the DFT code, with no zero-point terms. A learned potential proposed the structures, r²SCAN+rVV10 converged them, and any other method is a single point on those. This sort of step missed our check against measurements. Against 3 measured activation energies of hydrides' and HCl's sticking on Si(001) and Ge(001), with zero-point terms added and the lowest of our mechanisms for each, r²SCAN+rVV10 was off by 0.33 eV on average (98% of their mean size), and too low in each. On the same structures the error was 0.26 eV (77%) in HSE06-D3(BJ), 0.21 eV (62%) in rev-vdW-DF2, 0.19 eV (57%) in RPBE. An apparent activation energy of sticking is only a rough measure of the saddle's energy from the gas. RPBE has no dispersion term, so can put a state that dispersion binds, as it does a large adsorbed molecule, far too high. The methods' agreement is therefore also counted without it."], "members": [{"member": "GaAs", "r²SCAN+rVV10": 2.04, "HSE06-D3(BJ)": 2.07, "rev-vdW-DF2": 1.84, "RPBE": 2.05}, {"member": "InAs", "note": "Its own record lists a doubt. ", "r²SCAN+rVV10": 1.89, "HSE06-D3(BJ)": 2.01, "rev-vdW-DF2": 1.74, "RPBE": 1.6}], "agreement": {"margin": 0.03, "all methods but RPBE": {"on_each_member's_sign": {"agree": 2, "disagree": 0}, "on_each_pair's_order": {"agree": 1, "disagree": 0}}, "all methods": {"on_each_member's_sign": {"agree": 2, "disagree": 0}, "on_each_pair's_order": {"agree": 1, "disagree": 0}}, "HSE06-D3(BJ) against r²SCAN+rVV10": {"on_each_member's_sign": {"agree": 2, "disagree": 0}, "on_each_pair's_order": {"agree": 1, "disagree": 0}, "mean_difference": 0.075, "mean_absolute_difference_as_percent_of_the_mean_size": 3.8, "mean_absolute_difference_in_changes_between_members_as_percent_of_their_mean_size": 60.0}, "rev-vdW-DF2 against r²SCAN+rVV10": {"on_each_member's_sign": {"agree": 2, "disagree": 0}, "on_each_pair's_order": {"agree": 1, "disagree": 0}, "mean_difference": -0.175, "mean_absolute_difference_as_percent_of_the_mean_size": 8.9, "mean_absolute_difference_in_changes_between_members_as_percent_of_their_mean_size": 33.3}, "RPBE against r²SCAN+rVV10": {"on_each_member's_sign": {"agree": 2, "disagree": 0}, "on_each_pair's_order": {"agree": 1, "disagree": 0}, "mean_difference": -0.14, "mean_absolute_difference_as_percent_of_the_mean_size": 7.6, "mean_absolute_difference_in_changes_between_members_as_percent_of_their_mean_size": 200.0}}}, {"quantity": "the largest rise on the whole way from the reactants to the products, any desorption included, in eV", "methods_and_checks": ["Plane-wave PAW DFT on slabs in the DFT code, with no zero-point terms. A learned potential proposed the structures, r²SCAN+rVV10 converged them, and any other method is a single point on those. This sort of step missed our check against measurements. Against 3 measured activation energies of hydrides' and HCl's sticking on Si(001) and Ge(001), with zero-point terms added and the lowest of our mechanisms for each, r²SCAN+rVV10 was off by 0.33 eV on average (98% of their mean size), and too low in each. On the same structures the error was 0.26 eV (77%) in HSE06-D3(BJ), 0.21 eV (62%) in rev-vdW-DF2, 0.19 eV (57%) in RPBE. An apparent activation energy of sticking is only a rough measure of the saddle's energy from the gas. RPBE has no dispersion term, so can put a state that dispersion binds, as it does a large adsorbed molecule, far too high. The methods' agreement is therefore also counted without it."], "members": [{"member": "GaAs", "r²SCAN+rVV10": 2.04, "HSE06-D3(BJ)": 2.07, "rev-vdW-DF2": 1.84, "RPBE": 2.16}, {"member": "InAs", "note": "Its own record lists a doubt. ", "r²SCAN+rVV10": 1.89, "HSE06-D3(BJ)": 2.01, "rev-vdW-DF2": 1.74, "RPBE": 1.78}], "agreement": {"margin": 0.03, "all methods but RPBE": {"on_each_member's_sign": {"agree": 2, "disagree": 0}, "on_each_pair's_order": {"agree": 1, "disagree": 0}}, "all methods": {"on_each_member's_sign": {"agree": 2, "disagree": 0}, "on_each_pair's_order": {"agree": 1, "disagree": 0}}, "HSE06-D3(BJ) against r²SCAN+rVV10": {"on_each_member's_sign": {"agree": 2, "disagree": 0}, "on_each_pair's_order": {"agree": 1, "disagree": 0}, "mean_difference": 0.075, "mean_absolute_difference_as_percent_of_the_mean_size": 3.8, "mean_absolute_difference_in_changes_between_members_as_percent_of_their_mean_size": 60.0}, "rev-vdW-DF2 against r²SCAN+rVV10": {"on_each_member's_sign": {"agree": 2, "disagree": 0}, "on_each_pair's_order": {"agree": 1, "disagree": 0}, "mean_difference": -0.175, "mean_absolute_difference_as_percent_of_the_mean_size": 8.9, "mean_absolute_difference_in_changes_between_members_as_percent_of_their_mean_size": 33.3}, "RPBE against r²SCAN+rVV10": {"on_each_member's_sign": {"agree": 2, "disagree": 0}, "on_each_pair's_order": {"agree": 1, "disagree": 0}, "mean_difference": 0.005, "mean_absolute_difference_as_percent_of_the_mean_size": 5.9, "mean_absolute_difference_in_changes_between_members_as_percent_of_their_mean_size": 153.3}}}, {"quantity": "the saddle's energy from the gas, in eV", "methods_and_checks": ["Plane-wave PAW DFT on slabs in the DFT code, with no zero-point terms. A learned potential proposed the structures, r²SCAN+rVV10 converged them, and any other method is a single point on those. This sort of step missed our check against measurements. Against 3 measured activation energies of hydrides' and HCl's sticking on Si(001) and Ge(001), with zero-point terms added and the lowest of our mechanisms for each, r²SCAN+rVV10 was off by 0.33 eV on average (98% of their mean size), and too low in each. On the same structures the error was 0.26 eV (77%) in HSE06-D3(BJ), 0.21 eV (62%) in rev-vdW-DF2, 0.19 eV (57%) in RPBE. An apparent activation energy of sticking is only a rough measure of the saddle's energy from the gas. RPBE has no dispersion term, so can put a state that dispersion binds, as it does a large adsorbed molecule, far too high. The methods' agreement is therefore also counted without it."], "members": [{"member": "GaAs", "r²SCAN+rVV10": 1.79, "HSE06-D3(BJ)": 1.65, "rev-vdW-DF2": 1.6, "RPBE": 2.16}, {"member": "InAs", "note": "Its own record lists a doubt. ", "r²SCAN+rVV10": 1.61, "HSE06-D3(BJ)": 1.57, "rev-vdW-DF2": 1.5, "RPBE": 1.78}], "agreement": {"margin": 0.03, "all methods but RPBE": {"on_each_member's_sign": {"agree": 2, "disagree": 0}, "on_each_pair's_order": {"agree": 1, "disagree": 0}}, "all methods": {"on_each_member's_sign": {"agree": 2, "disagree": 0}, "on_each_pair's_order": {"agree": 1, "disagree": 0}}, "HSE06-D3(BJ) against r²SCAN+rVV10": {"on_each_member's_sign": {"agree": 2, "disagree": 0}, "on_each_pair's_order": {"agree": 1, "disagree": 0}, "mean_difference": -0.09, "mean_absolute_difference_as_percent_of_the_mean_size": 5.3, "mean_absolute_difference_in_changes_between_members_as_percent_of_their_mean_size": 55.6}, "rev-vdW-DF2 against r²SCAN+rVV10": {"on_each_member's_sign": {"agree": 2, "disagree": 0}, "on_each_pair's_order": {"agree": 1, "disagree": 0}, "mean_difference": -0.15, "mean_absolute_difference_as_percent_of_the_mean_size": 8.8, "mean_absolute_difference_in_changes_between_members_as_percent_of_their_mean_size": 44.4}, "RPBE against r²SCAN+rVV10": {"on_each_member's_sign": {"agree": 2, "disagree": 0}, "on_each_pair's_order": {"agree": 1, "disagree": 0}, "mean_difference": 0.27, "mean_absolute_difference_as_percent_of_the_mean_size": 15.9, "mean_absolute_difference_in_changes_between_members_as_percent_of_their_mean_size": 111.1}}}, {"quantity": "the adsorption energy, in eV", "methods_and_checks": ["Plane-wave PAW DFT on slabs in the DFT code, with no zero-point terms. A learned potential proposed the structures, r²SCAN+rVV10 converged them, and any other method is a single point on those. This sort of step missed our check against measurements. Against 3 measured activation energies of hydrides' and HCl's sticking on Si(001) and Ge(001), with zero-point terms added and the lowest of our mechanisms for each, r²SCAN+rVV10 was off by 0.33 eV on average (98% of their mean size), and too low in each. On the same structures the error was 0.26 eV (77%) in HSE06-D3(BJ), 0.21 eV (62%) in rev-vdW-DF2, 0.19 eV (57%) in RPBE. An apparent activation energy of sticking is only a rough measure of the saddle's energy from the gas. RPBE has no dispersion term, so can put a state that dispersion binds, as it does a large adsorbed molecule, far too high. The methods' agreement is therefore also counted without it."], "members": [{"member": "GaAs", "r²SCAN+rVV10": -0.25, "HSE06-D3(BJ)": -0.42, "rev-vdW-DF2": -0.24, "RPBE": 0.12}, {"member": "InAs", "note": "Its own record lists a doubt. ", "r²SCAN+rVV10": -0.28, "HSE06-D3(BJ)": -0.44, "rev-vdW-DF2": -0.24, "RPBE": 0.18}], "agreement": {"margin": 0.03, "all methods but RPBE": {"on_each_member's_sign": {"agree": 2, "disagree": 0}, "on_each_pair's_order": {"agree": 0, "disagree": 0, "too_close_to_tell": 1}}, "all methods": {"on_each_member's_sign": {"agree": 0, "disagree": 2}, "on_each_pair's_order": {"agree": 0, "disagree": 0, "too_close_to_tell": 1}}, "HSE06-D3(BJ) against r²SCAN+rVV10": {"on_each_member's_sign": {"agree": 2, "disagree": 0}, "on_each_pair's_order": {"agree": 0, "disagree": 0, "too_close_to_tell": 1}, "mean_difference": -0.165, "mean_absolute_difference_as_percent_of_the_mean_size": 62.3, "mean_absolute_difference_in_changes_between_members_as_percent_of_their_mean_size": 33.3}, "rev-vdW-DF2 against r²SCAN+rVV10": {"on_each_member's_sign": {"agree": 2, "disagree": 0}, "on_each_pair's_order": {"agree": 0, "disagree": 0, "too_close_to_tell": 1}, "mean_difference": 0.025, "mean_absolute_difference_as_percent_of_the_mean_size": 9.4, "mean_absolute_difference_in_changes_between_members_as_percent_of_their_mean_size": 100.0}, "RPBE against r²SCAN+rVV10": {"on_each_member's_sign": {"agree": 0, "disagree": 2}, "on_each_pair's_order": {"agree": 0, "disagree": 0, "too_close_to_tell": 1}, "mean_difference": 0.415, "mean_absolute_difference_as_percent_of_the_mean_size": 156.6, "mean_absolute_difference_in_changes_between_members_as_percent_of_their_mean_size": 300.0}}}, {"quantity": "the reaction energy, in eV", "methods_and_checks": ["Plane-wave PAW DFT on slabs in the DFT code, with no zero-point terms. A learned potential proposed the structures, r²SCAN+rVV10 converged them, and any other method is a single point on those. This sort of step missed our check against measurements. Against 3 measured activation energies of hydrides' and HCl's sticking on Si(001) and Ge(001), with zero-point terms added and the lowest of our mechanisms for each, r²SCAN+rVV10 was off by 0.33 eV on average (98% of their mean size), and too low in each. On the same structures the error was 0.26 eV (77%) in HSE06-D3(BJ), 0.21 eV (62%) in rev-vdW-DF2, 0.19 eV (57%) in RPBE. An apparent activation energy of sticking is only a rough measure of the saddle's energy from the gas. RPBE has no dispersion term, so can put a state that dispersion binds, as it does a large adsorbed molecule, far too high. The methods' agreement is therefore also counted without it."], "members": [{"member": "GaAs", "r²SCAN+rVV10": -0.21, "HSE06-D3(BJ)": -0.44, "rev-vdW-DF2": -0.17, "RPBE": 0.35}, {"member": "InAs", "note": "Its own record lists a doubt. ", "r²SCAN+rVV10": -0.36, "HSE06-D3(BJ)": -0.58, "rev-vdW-DF2": -0.29, "RPBE": 0.18}], "agreement": {"margin": 0.03, "all methods but RPBE": {"on_each_member's_sign": {"agree": 2, "disagree": 0}, "on_each_pair's_order": {"agree": 1, "disagree": 0}}, "all methods": {"on_each_member's_sign": {"agree": 0, "disagree": 2}, "on_each_pair's_order": {"agree": 1, "disagree": 0}}, "HSE06-D3(BJ) against r²SCAN+rVV10": {"on_each_member's_sign": {"agree": 2, "disagree": 0}, "on_each_pair's_order": {"agree": 1, "disagree": 0}, "mean_difference": -0.225, "mean_absolute_difference_as_percent_of_the_mean_size": 78.9, "mean_absolute_difference_in_changes_between_members_as_percent_of_their_mean_size": 6.7}, "rev-vdW-DF2 against r²SCAN+rVV10": {"on_each_member's_sign": {"agree": 2, "disagree": 0}, "on_each_pair's_order": {"agree": 1, "disagree": 0}, "mean_difference": 0.055, "mean_absolute_difference_as_percent_of_the_mean_size": 19.3, "mean_absolute_difference_in_changes_between_members_as_percent_of_their_mean_size": 20.0}, "RPBE against r²SCAN+rVV10": {"on_each_member's_sign": {"agree": 0, "disagree": 2}, "on_each_pair's_order": {"agree": 1, "disagree": 0}, "mean_difference": 0.55, "mean_absolute_difference_as_percent_of_the_mean_size": 193.0, "mean_absolute_difference_in_changes_between_members_as_percent_of_their_mean_size": 13.3}}}]}